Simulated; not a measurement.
{"formula": "K2FePuO6", "space_group": "Fm-3m", "property": "relaxed structure and formation energy", "method": {"name": "r²SCAN+U (U = 2.5 eV on Fe and 1 eV on Pu)", "program": "dft", "known_error": "On 18 oxides and halides of Np and Pu in our tests, each left out of the fit of its elements' energies, it missed measured formation enthalpies by 0.04 eV per atom on average, but, partly against estimated enthalpies, it put some halides 0.05 to 0.27 too low."}, "notes": ["A learned potential took the relaxation's first steps, and DFT finished it. No distortion of lower symmetry was looked for, except any that an order of spins or orbitals brings, so the crystal may be unstable against one.", "The values with spin–orbit coupling rest on a further run, with no atom moved and the spins started along c. All the others leave it out.", "The hull is built from a list of measured and predicted phases of these elements, in the same method. Most of those were relaxed by a learned potential and then loosely by DFT, which in a few left the potential's cell as it was.", "The energies of the metals with a U, and of O₂, F₂ and Cl₂, each have a shift that is fitted to measured formation enthalpies.", "The density takes Pu's mass number as 244.", "The formation energy is relative to bcc K, Fe's fitted energy, Pu's fitted energy and O₂'s fitted energy.", "Our list of phases has no other structure of this formula, so none was compared.", "The moments on plutonium are the spins alone, without the orbital moment, which opposes the spin and is usually as large or larger. The real moments on plutonium, and their order, may be quite different, or they may vanish.", "Plutonium has no stable isotope, so this crystal is radioactive.", "The formation energy isn't corrected for spin–orbit coupling.", "In our tests on oxides, the gap in r²SCAN with a U missed measured ones by 0.5 eV on average, and was about as often too wide as too narrow.", "With spin–orbit coupling a gap in r²SCAN+U is usually too narrow, so it needn't be nearer the real one than the gap without.", "r²SCAN+U can choose the wrong magnetic order, or give one to a crystal that really has none."], "caution": "Some of these results are doubtful; see the notes after them.", "structure": {"cell": {"a": 8.064}, "sites": [["K", "8c", 0.25, 0.25, 0.25], ["Fe", "4a", 0, 0, 0], ["Pu", "4b", 0.5, 0.5, 0.5], ["O", "24e", 0.2501, 0, 0]], "relaxed_in": "r²SCAN+U (U = 2.5 eV on Fe and 1 eV on Pu)", "before_relaxation": {"source": "a calculated one from the Alexandria database", "space_group": "Fm-3m", "cell": {"a": 8.169}, "sites": [["K", "8c", 0.25, 0.25, 0.25], ["Fe", "4a", 0, 0, 0], ["Pu", "4b", 0.5, 0.5, 0.5], ["O", "24e", 0.2516, 0, 0]]}}, "values": {"formation_energy_eV_per_atom": -2.123, "energy_above_hull_meV_per_atom": 33, "band_gap_eV": 1.65, "gap_is_direct": true, "least_direct_gap_eV": 1.65, "density_g_per_cm3": 6.01, "volume_Å3_per_atom": 13.11, "magnetic_order": "ferromagnetic", "kind_of_order_is_decided_in_this_method": true, "net_moment_μB_per_formula_unit": 6.0, "band_gap_with_spin_orbit_eV": 1.45, "dimensions_of_bonding": 3, "is_polar": false, "nearest_neighbours_Å": {"Fe–O": 2.02, "Pu–O": 2.02, "K–O": 2.85}, "neighbours": {"K": "12 O at 2.85 Å [KO₁₂ cuboctahedron]", "Fe": "6 O at 2.02 Å [FeO₆ octahedron]", "Pu": "6 O at 2.02 Å [PuO₆ octahedron]", "O": "1 Pu at 2.02 Å, 1 Fe at 2.02 Å and 4 K at 2.85 Å"}, "shortest_distances_of_other_pairs_Å": {"K–Fe": 3.49, "K–Pu": 3.49}, "lowest_mixture_of_other_formulas": [{"formula": "K2Pu2O7", "space_group": "P-1", "share_of_atoms": 0.458, "formation_energy_eV_per_atom": -2.598, "structure_is_by_analogy": true}, {"formula": "K2Fe4O7", "space_group": "P-31m", "share_of_atoms": 0.325, "formation_energy_eV_per_atom": -1.768, "structure_is_from": "the Materials Project"}, {"formula": "K2PuO4", "space_group": "I4/mmm", "share_of_atoms": 0.117, "formation_energy_eV_per_atom": -2.456, "structure_is_from": "the Materials Project"}, {"formula": "KO2", "space_group": "Immm", "share_of_atoms": 0.1, "formation_energy_eV_per_atom": -1.043, "structure_is_by_analogy": true}], "energy_above_that_mixture_meV_per_atom": 33}, "notes_on_the_results": {"notes": ["Through its 6 O, Fe shares corners with 6 Pu. Through its 6 O, Pu shares corners with 6 Fe. That count leaves out K.", "Occupations of the d and f shells' natural orbitals, out of 1 for each spin, with U = 2.5 eV on Fe and 1 eV on Pu: Fe, majority 0.99 × 3, 0.97 × 2 and minority 0.27 × 2, 0.10 × 3; Pu, majority 0.99, 0.55 × 3, 0.25 × 3 and minority 0.28 × 3, 0.21 × 3, 0.00. These 5f orbitals are found without spin–orbit coupling, which would mix them, so the real states are combinations of them.", "The electrons with a U may settle in several states, and this is the lowest that a search found in this cell.", "The band gap is direct, at L. Both edges of the gap belong to the majority spin."]}, "run_times": {"relaxation_and_ground_state": ["The learned potential PET-OMat, first guess at the structure, which DFT may not use (10 atoms): 8 s on 4 vCPUs (AMD EPYC).", "r²SCAN+U single point, 14 runs: from 7 s (10 atoms, 4×4×4 k-mesh, light settings) to 52 s (40 atoms, 16 k-points, spin-polarised, light settings) on 4 vCPUs (Intel Xeon), summing to 4.7 min.", "r²SCAN+U single point (20 atoms, 150 k-points, spin-polarised): 43 s on 16 vCPUs (Intel Xeon).", "r²SCAN+U search for the lowest filling of the orbitals, 2 runs (10 atoms, spin-polarised, light settings): 7 s (3×3×3 k-mesh) and 35 s (16 k-points) on 4 vCPUs (Intel Xeon).", "r²SCAN+U relaxation (10 atoms, 4×4×4 k-mesh, spin-polarised, 5 steps): 49 s on 4 vCPUs (Intel Xeon).", "r²SCAN+U relaxation (20 atoms, 36 k-points, spin-polarised, 8 steps): 34 s on 16 vCPUs (AMD EPYC).", "r²SCAN+U single point with band energies, 3 runs (10 atoms, spin-polarised): from 13 s (4×4×4 k-mesh, bands at 11 k-points) to 29 s (7×7×7 k-mesh, bands at 16 k-points) on 4 vCPUs (Intel Xeon), summing to 71 s.", "r²SCAN+U+SOC single point with band energies (10 atoms, 4×4×4 k-mesh, bands at 11 k-points): 87 s on 4 vCPUs (Intel Xeon).", "r²SCAN+U+SOC single point with band energies (10 atoms, 4×4×4 k-mesh, with a search for the band edges over many further k-points): 98 s on 16 vCPUs (Intel Xeon).", "Together these used 82 vCPU-minutes."]}}